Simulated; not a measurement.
{"formula": "K2Mn3Cl8", "space_group": "R-3m", "property": "magnetic ground state among collinear orders", "method": {"name": "r²SCAN+U+rVV10 (U = 1.7 eV on Mn)", "program": "dft", "known_error": "On oxides and halides with a U in our tests, it told rightly whether a magnet has a net moment or is an antiferromagnet in 158 of 184, missed measured ordered moments by 0.3 μB on average, and gave an order to 10 of 11 that really have none. Its competing phases and elements may have used any of our builds. Put on one zero, their energies agreed within 0.13 meV per atom in nine of ten, but about one magnetic run in fifty ended in another state."}, "notes": ["The moments are spins alone, and a site's is that within a sphere whose radius is about 0.4 of its atom's shortest bond.", "A label such as Cl1 counts that element's sites, in the structure's order.", "In our tests on five chlorides and bromides, the gap in r²SCAN with a U was up to 1.5 eV too narrow."], "caution": "Some of these results are doubtful; see the notes after them.", "structure": {"cell": {"a": 7.518, "c": 21.273}, "sites": [["K", "6c", 0, 0, 0.3407], ["Mn", "9d", 0.5, 0, 0.5], ["Cl", "6c", 0, 0, 0.0991], ["Cl", "18h", 0.1581, 0.8419, 0.232]], "relaxed_in": "r²SCAN+U+rVV10 (U = 1.7 eV on Mn)", "starting_structure": "a calculated one, made by putting other elements into a structure from the Materials Project or the Crystallography Open Database and relaxing it with the learned potential PET-OMat"}, "values": {"magnetic_order": "ferromagnetic", "kind_of_order_is_decided_in_this_method": false, "net_moment_μB_per_formula_unit": 15.0, "magnetisation_T": 0.5, "site_moments_μB": {"Mn": 4.5, "Cl1": 0.07, "Cl2": 0.05}, "list_of_orders": [{"order": "spins opposed in none of the Mn–Mn pairs at 3.76 Å, none at 6.51 Å and all at 7.42 Å", "energy_meV_per_magnetic_atom": -0.1}, {"order": "parallel spins", "energy_meV_per_magnetic_atom": 0}, {"order": "spins opposed in 2/3 of the Mn–Mn pairs at 3.76 Å, 1/3 at 6.51 Å and 1/3 at 7.42 Å", "energy_meV_per_magnetic_atom": 0.9}, {"order": "spins opposed in 2/3 of the Mn–Mn pairs at 3.76 Å, 2/3 at 6.51 Å and 2/3 at 7.42 Å", "energy_meV_per_magnetic_atom": 1.4}]}, "ground_state": {"method": "r²SCAN+U+rVV10", "program": "dft", "energy_above_hull_meV_per_atom": 29}, "notes_on_the_results": {"notes": ["By their coarse meshes of k-points, the list's energies can be several meV off.", "The magnetic order is undecided, since the lowest states are too close to rank with confidence. One of them has opposed spins and no net moment, and the values are for another.", "No state is clearly lower than this one, of those found from five collinear starts. The list's distances and energies, per Mn, are from rougher runs with fewer k-points, on the structure relaxed from parallel spins. With the full k-points, and relaxed only where that promised a gain, the best other state lies 0.1 meV per Mn lower. That is so slight that parallel spins are shown by convention. In the rougher runs, an opposed order at +0.9 meV per Mn has a gap in r²SCAN+U+rVV10 that is 0.26 eV wider than parallel spins'. The list leaves out further states, from +1.5 up."]}}